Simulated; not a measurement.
{"formula": "LaCuAl", "space_group": "C2/m", "property": "electric field gradients and quadrupole couplings", "method": {"name": "r²SCAN", "program": "dft", "known_error": "In our tests on 74 crystals, 83 quadrupole couplings of various elements lay typically 10% from the measured ones, and within 25% four times in five, though small ones can be far off."}, "notes": ["The gradients are for atoms at rest. Vzz is the tensor's principal value of largest size. A coupling is the size of eQVzz/h, for the isotope's tabulated quadrupole moment Q (Stone, IAEA, INDC(NDS)-0833, 2021)."], "caution": "Some of these results are doubtful; see the notes after them.", "structure": {"cell": {"a": 11.327, "b": 4.258, "c": 5.481, "beta": 94.3}, "sites": [["La", "4i", 0.1127, 0, 0.3325], ["Cu", "4i", 0.2141, 0, 0.8693], ["Al", "4i", 0.4017, 0, 0.1552]], "relaxed_in": "r²SCAN", "starting_structure": "a calculated one from the Alexandria database"}, "values": {"sites": {"La": {"Vzz_1e21_V_per_m2": 14.0, "asymmetry": 0.04, "isotope": "139La", "quadrupole_coupling_size_MHz": 69.9, "highest_NQR_line_MHz": 15.0}, "Cu": {"Vzz_1e21_V_per_m2": 8.18, "asymmetry": 0.18, "Vzz_axis": "at 77° to its shortest bond (to Al)", "isotope": "63Cu", "quadrupole_coupling_size_MHz": 43.5, "highest_NQR_line_MHz": 21.9}, "Al": {"Vzz_1e21_V_per_m2": 0.82, "asymmetry": 0.66, "isotope": "27Al", "quadrupole_coupling_size_MHz": 2.9, "highest_NQR_line_MHz": 0.811}}}, "ground_state": {"method": "r²SCAN", "program": "dft", "energy_above_hull_meV_per_atom": 17, "magnetic_order": "none"}, "notes_on_the_results": {"notes": ["By Löwdin's projections, Cu's d orbitals hold 9.69 electrons, and dxy + dx²−y² − (dxz + dyz)/2 − dz² is −0.01, with z along the axis of Vzz. These counts move charge from anions to cations, so they compare only between sites with like neighbours, and to about 0.03 electron. A positive imbalance makes Vzz more positive, but uneven p orbitals, which aren't counted, often outweigh it.", "At La and Al, a coarser mesh of k-points may change the gradient by up to a quarter, or by 0.04 × 10²¹ V/m² where it is small.", "The remaining notes are on the crystal's structure and ground state.", "Another structure of this formula, one built by analogy with a form of PrCuAl, in space group P-62m, lies 17 meV per atom below the crystal."]}, "run_times": {"this_property": ["r²SCAN single point with electric field gradients, 2 runs (6 atoms): 27 s (1,440 k-points) and 41 s (3,120 k-points) on 16 vCPUs (Intel Xeon).", "r²SCAN single point (6 atoms, 756 k-points): 47 s on 4 vCPUs (Intel Xeon).", "Together these used 21 vCPU-minutes."]}}